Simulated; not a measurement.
{"formula": "Y3Sc2Al3O12", "space_group": "Ia-3d", "property": "relaxed structure and ground state", "method": {"name": "LDA", "program": "dft", "in_general": "The crystal is relaxed with density functional theory in a plane-wave PAW code, using LDA, the local density approximation, with spin. DFT starts from a learned potential's guess (PET-MAD or PET-OMat) where that lies near the starting structure, and from the starting structure too where the guess goes far. A few collinear magnetic orders are tried wherever a moment survives, and the relaxation keeps the starting symmetry unless such an order lowers it. All this is at 0 K, for perfectly ordered crystals, without zero-point energy, spin–orbit coupling, a Hubbard U or long-range dispersion forces.", "caveats": ["Its PAW files were made for PBE, and in tests two programs' LDA formation energies typically differed by 0.01 eV per atom, and by 0.02 in oxides."]}, "values": {"volume_Å3_per_atom": 11.27, "density_g_per_cm3": 4.64, "formation_energy_eV_per_atom": -3.771, "band_gap_eV": 4.42, "least_direct_gap_eV": 4.42, "magnetic_order": "none"}, "structure": {"cell": {"a": 12.173}, "sites": [["Y", "24c", 0.125, 0, 0.25], ["Sc", "16a", 0, 0, 0], ["Al", "24d", 0.375, 0, 0.25], ["O", "96h", 0.0311, 0.0579, 0.6565]], "relaxed_in": "LDA", "starting_structure": "a calculated one from the Materials Project", "before_relaxation": {"space_group": "Ia-3d", "cell": {"a": 12.447}, "sites": [["Y", "24c", 0.125, 0, 0.25], ["Sc", "16a", 0, 0, 0], ["Al", "24d", 0.375, 0, 0.25], ["O", "96h", 0.0313, 0.0565, 0.6568]]}}, "notes_on_the_results": {"notes": ["Relaxed Y₃Sc₂Al₃O₁₂: space group Ia-3d, 80 atoms in the primitive cell, 11.27 Å³ per atom, 4.64 g/cm³", "Neighbours: Y has 8 O (4 at 2.32 and 4 at 2.40 Å). Sc has 6 O at 2.07 Å [ScO₆ octahedron, angles 85 to 95°]. Al has 4 O at 1.76 Å [AlO₄ tetrahedron, angles 99 to 115°]. O has 1 Al at 1.76 Å, 1 Sc at 2.07 Å (Al–O–Sc 125°) and 2 Y at 2.32 and 2.40 Å. The shortest Y–Al distance is 3.04 Å, Y–Sc 3.40 Å, Sc–Al 3.40 Å, Y–Y 3.73 Å and Al–Al 3.73 Å.", "Formation energy: −3.771 eV per atom, from hcp Y (space group P6_3/mmc), hcp Sc (space group P6_3/mmc), fcc Al (space group Fm-3m) and O₂ molecules.", "Magnetism: no moments survive from a start with parallel spins.", "Band gap (LDA): 4.42 eV, direct, at Γ."]}, "run_times": {"this_calculation": ["The learned potential PET-MAD, first guess at the structure, which DFT may not use (80 atoms): 20 s on 4 vCPUs (AMD EPYC).", "LDA single point, 2 runs (80 atoms): 11 s (4×4×4 k-mesh) and 18 s (3×3×3 k-mesh, spin-polarised) on 16 vCPUs (AMD EPYC).", "LDA relaxation (80 atoms, 3×3×3 k-mesh, 5 steps): 14 s on 16 vCPUs (AMD EPYC).", "LDA single point with band energies, 2 runs (80 atoms, 3×3×3 k-mesh): 10 s (bands at 2 k-points) and 15 s (bands at 8 k-points) on 16 vCPUs (AMD EPYC).", "Together these used 19 vCPU-minutes."]}}